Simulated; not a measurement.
{"formula": "K2CuBr4", "space_group": "P4/mmm", "property": "Bader charges", "method": {"name": "r²SCAN+U+rVV10 (U = 3 eV on Cu), with Bader's analysis of the density", "program": "our DFT code", "known_error": "In our tests on over 100 crystals, our DFT code's and VASP's mean charges of an element differed by 0.01 e in the median, and by about 0.3 e at most, in perchlorates, where our DFT code's match a calculation with all the electrons."}, "notes": ["A Bader charge is not an oxidation state: in a salt it's usually smaller, and in an alloy it also counts how the atoms share the space.", "Our own script averages the atoms' charges, and gives any maximum of the density on a bond between two like atoms of a non-metal or metalloid to those atoms.", "The remaining notes are on the crystal's structure and ground state.", "A non-collinear magnetic order, of which none was calculated, may be lower.", "In our tests on five chlorides and bromides, the gap in r²SCAN with a U was up to 1.5 eV too narrow.", "r²SCAN+U+rVV10 can choose the wrong magnetic order, or give one to a crystal that really has none."], "caution": "The crystal's structure or ground state is in some doubt; see the notes after the results.", "values": {"mean_charges_e": {"K": 0.85, "Cu": 0.75, "Br": -0.61}, "mean_basin_volumes_Å3": {"K": 21.2, "Cu": 16.8, "Br": 38.8}}, "structure": {"cell": {"a": 7.398, "c": 4.189}, "sites": [["K", "2e", 0, 0.5, 0.5], ["Cu", "1a", 0, 0, 0], ["Br", "4j", 0.2319, 0.2319, 0]], "relaxed_in": "r²SCAN+U+rVV10 (U = 3 eV on Cu)", "starting_structure": "a calculated one, made by putting other elements into a structure from the Materials Project or the Crystallography Open Database and relaxing it with the learned potential PET-OMat"}, "ground_state": {"method": "r²SCAN+U+rVV10", "program": "our DFT code", "energy_above_hull_meV_per_atom": 21, "magnetic_order": "antiferromagnetic"}, "notes_on_the_results": {"notes": ["The basins leave out 7% of the cell, where the density is under 0.001 electrons per bohr³.", "The remaining notes are on the crystal's structure and ground state.", "Learned potentials relaxed some other structures of this formula and put them higher, and DFT didn't calculate them, so one may still be lower."]}, "run_times": {"this_property": ["Our DFT code, r²SCAN+U+rVV10 single point with Bader charges (14 atoms, 96 k-points, spin-polarised): 21 s on 16 vCPUs (Intel Xeon)."]}}